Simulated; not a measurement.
{"formula": "Ba2PtZn6Al", "space_group": "R-3m", "property": "plasma frequency and Fermi velocity", "method": {"name": "r²SCAN", "program": "The DFT code and BoltzTraP2 26.3.1", "known_error": "In our tests on 28 metals, its plasma frequencies missed the measured ones by 13% in the median and were mostly too high, most of all in the magnets Fe and FeSn, at 1.7 and 2.6 times the measured."}, "notes": ["BoltzTraP2 interpolated the bands from 2001 irreducible k-points. The sums over the Fermi surface are at 300 K, without spin–orbit coupling. The plasma frequency is Drude's, unscreened. All electrons are taken to have one mean free path λ, which isn't calculated. Correlations that make electrons heavier are left out."], "values": {"plasma_frequency_eV": 2.87, "rms_fermi_velocity_1e5_m_per_s": 4.26, "resistivity_times_mean_free_path_1e-16_ohm_m2": 26.9, "lowest_plasma_frequency_eV": 2.84, "highest_plasma_frequency_eV": 2.92, "resistivity_times_mean_free_path_along_best_axis_1e-16_ohm_m2": 26.8, "resistivity_times_mean_free_path_along_worst_axis_1e-16_ohm_m2": 27.0}, "structure": {"cell": {"a": 6.629, "c": 17.758}, "sites": [["Ba", "6c", 0, 0, 0.206], ["Pt", "3a", 0, 0, 0], ["Zn", "18h", 0.1319, 0.8681, 0.619], ["Al", "3b", 0, 0, 0.5]], "relaxed_in": "r²SCAN", "starting_structure": "a calculated one from the Alexandria database"}, "ground_state": {"method": "r²SCAN", "program": "dft", "energy_above_hull_meV_per_atom": 89, "magnetic_order": "none"}, "notes_on_the_results": {"notes": ["The plasma frequency is 2.84 eV in the ab plane and 2.92 along c, with a root mean square of 2.87. On their own k-mesh, these sums have 0.39 states per eV and atom at the Fermi level.", "The resistivity times λ is 27.0 × 10⁻¹⁶ Ω m² in the ab plane and 26.8 along c, with a harmonic mean of 26.9.", "The remaining notes are on the crystal's structure and ground state.", "The crystal's relaxation began in space group C2/m with 10 atoms in the primitive cell, and ended within 0.03 Å of the higher symmetry of space group R-3m."]}, "run_times": {"this_property": ["r²SCAN single point with band energies, 7 runs (10 atoms, 192 k-points): from 15 s (bands at 687 k-points) to 66 s (bands at 2,001 k-points) on 16 vCPUs, summing to 3.1 min.", "BoltzTraP2, band interpolation and Boltzmann transport, 4 runs (10 atoms, 5 bands): from 3 s (95 irreducible k-points) to 32 s (2,001 irreducible k-points) on 4 vCPUs (AMD EPYC), summing to 45 s.", "Together these used 53 vCPU-minutes."]}}